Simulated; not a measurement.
{"formula": "La4C2Se", "space_group": "R-3m", "property": "one free layer's structure and bands, and the energy to peel it off the crystal", "method": {"name": "r²SCAN+rVV10", "program": "dft", "known_error": "Layers with moments or a Hubbard U are all but untested against measurement, and in our tests of r²SCAN+rVV10 on others its exfoliation energies lay within the wide scatter of measurements for three crystals and 35% under the one measurement for a fourth, and of gapless layers only graphene has been compared, whose work function it put 0.3 eV too low."}, "notes": ["The layer's values leave out spin–orbit coupling.", "r²SCAN can give a metal moments that the real one lacks, so the layer's may be false, and so may the bands that it has with them.", "The layer was relaxed with about 14 Å of vacuum between its images, keeping its symmetry, and wasn't tested for distortions or unstable vibrations. Its cell is converged to about 0.3% by its stress, with any steps made between relaxations in fixed cells.", "The space group and the ground state are the bulk crystal's, as are the sizes of the errors in the later notes, though their warnings about the method hold for the layer too."], "caution": "Some of these results are doubtful; see the notes after them.", "structure": {"free_layer": {"layer_group_in_its_standard_setting": "p-3m1", "cell": {"a": 3.904, "b": 3.904, "gamma": 120.0}, "columns": ["element", "x", "y", "height_Å"], "atoms": [["La", 0.0, 0.0, -4.917], ["La", 0.3333, 0.6667, -2.034], ["La", 0.6667, 0.3333, 2.034], ["La", 0.0, 0.0, 4.917], ["C", 0.6667, 0.3333, -3.679], ["C", 0.3333, 0.6667, 3.679], ["Se", 0.0, 0.0, 0.0]], "relaxed_in": "r²SCAN+rVV10"}, "bulk_crystal": {"cell": {"a": 3.904, "c": 42.129}, "sites": [["La", "6c", 0, 0, 0.1173], ["La", "6c", 0, 0, 0.2848], ["C", "6c", 0, 0, 0.4199], ["Se", "3a", 0, 0, 0]], "relaxed_in": "r²SCAN+rVV10", "starting_structure": "a calculated one from the Alexandria database"}}, "values": {"exfoliation_energy_meV_per_Å2": 62.8, "exfoliation_energy_meV_per_atom": 118, "exfoliation_energy_from_a_better_stacking_meV_per_Å2": 65.8, "layer_band_gap_eV": 0.0, "layer_states_at_fermi_level_per_eV_per_atom": 0.61, "layer_work_function_eV": 3.26, "layer_magnetic_order": "ferromagnetic", "layer_net_moment_μB_per_formula_unit": 0.69, "layer_thickness_between_outermost_nuclei_Å": 9.83, "layer_strain_when_freed_percent": 0.0, "layer_spacing_in_the_crystal_Å": 14.04, "shortest_contact_between_layers_Å": 4.73}, "ground_state": {"method": "r²SCAN+rVV10", "program": "dft", "energy_above_hull_meV_per_atom": 42, "magnetic_order": "none"}, "notes_on_the_results": {"notes": ["Those differ slightly, which adds to the error of any difference between the runs, and can by itself fail a check.", "By an estimate from runs of rigid layers, the crystal would gain 2.9 meV/Å² by sliding its layers to another stacking.", "Unlike the crystal, the free layer has moments, from a start with parallel spins, which alone was tried.", "The shortest contact between the crystal's layers is La–La, which may be partly a chemical bond, unlike those in the van der Waals crystals of our tests."]}, "run_times": {"this_property": ["r²SCAN+rVV10 single point, 15 runs (7 atoms, 980 k-points): 11 to 39 s each on 16 vCPUs (AMD EPYC), summing to 6.3 min.", "r²SCAN+rVV10 single point, 4 runs (7 atoms, 196 k-points, cell with vacuum): from 19 s to 63 s (spin-polarised) on 4 vCPUs, summing to 3.3 min.", "r²SCAN+rVV10 relaxation in a fixed cell, 2 runs (7 atoms, 196 k-points, spin-polarised, cell with vacuum, 5 steps): 75 to 85 s each on 16 vCPUs (AMD EPYC).", "r²SCAN+rVV10 single point with band energies (7 atoms, 196 k-points, bands at 121 k-points, spin-polarised, cell with vacuum): 34 s on 16 vCPUs (AMD EPYC).", "Together these used 2.8 vCPU-hours."]}}